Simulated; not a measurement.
{"formula": "Tl2BaP4O12", "space_group": "I-4", "property": "band gap under pressure", "method": {"name": "r²SCAN, from cells of slightly less and more volume with the shape and atoms relaxed, at 0 K", "program": "dft", "known_error": "In our tests of r²SCAN on nine mostly stiff crystals without moments, the gap's dE/d ln V was on average 1.0 eV from the measured one and its dE/dP 7 meV per GPa, though a soft crystal's error per GPa can be many times that."}, "notes": ["The slopes leave out spin–orbit coupling, which can change them.", "The remaining notes are on the crystal's structure and ground state.", "The gap in r²SCAN is typically 20 to 30% too narrow, by our tests.", "With spin–orbit coupling a gap in r²SCAN is usually too narrow, so it needn't be nearer the real one than the gap without."], "structure": {"cell": {"a": 7.668, "c": 10.645}, "sites": [["Tl", "4e", 0, 0, 0.1673], ["Ba", "2c", 0, 0.5, 0.25], ["P", "8g", 0.1527, 0.2158, 0.5323], ["O", "8g", 0.0534, 0.8077, 0.5599], ["O", "8g", 0.1233, 0.6866, 0.0414], ["O", "8g", 0.1907, 0.7619, 0.3431]], "relaxed_in": "r²SCAN", "starting_structure": "a guess, made by putting other elements into another crystal's structure, and relaxing or resizing it with learned potentials"}, "values": {"gap_slope_with_pressure_meV_per_GPa": 47.3, "gap_slope_with_log_volume_eV": -1.23, "least_direct_gap_slope_with_log_volume_eV": -1.85, "hydrostatic_bulk_modulus_GPa": 26.0}, "ground_state": {"method": "r²SCAN", "program": "dft", "energy_above_hull_meV_per_atom": 0, "band_gap_eV": 4.84, "band_gap_with_spin_orbit_eV": 4.47, "magnetic_order": "none"}, "notes_on_the_results": {"notes": ["With 2% less and more volume (steps of 0.02 in ln V), and the shape and atoms relaxed, the pressure changes by +0.54 and −0.50 GPa, which is a bulk modulus of 26.0 GPa. Each 1% of volume changes a by 0.37% and c by 0.26%.", "The r²SCAN gap changes by +22 meV when squeezed and by −27 meV when stretched, so dE/d ln V is −1.23 eV and dE/dP is 47.3 meV per GPa.", "The least direct gap changes by +33 meV when squeezed and by −41 meV when stretched, so its dE/d ln V is −1.85 eV and its dE/dP is 71.4 meV per GPa."]}, "run_times": {"this_property": ["r²SCAN relaxation in a fixed cell, 5 runs (19 atoms, 5×5×5 k-mesh): from 13 s (2 steps) to 57 s (6 steps) on 16 vCPUs, summing to 2.4 min.", "r²SCAN single point with band energies, 3 runs (19 atoms, 3×3×3 k-mesh, bands at 16 k-points): 16 to 17 s each on 4 vCPUs (Intel Xeon), summing to 49 s.", "Together these used 42 vCPU-minutes."]}}